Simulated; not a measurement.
{"material": "amorphous Ta₂O₅", "defect": "Pt in place of Ta", "method": "These results are calculated by density functional theory, in the hybrid HSE06 unless a key names another functional. The film is modelled by 6 periodic cells, with no surface, which were chosen from 8 for a low energy and a wide gap. First the learned potential PET-MAD-S 1.6 quenched them from the melt at about 70 K/ps, with springs to keep hot anions from pairing. r²SCAN then aged each by keeping whichever of over 100 local disturbances lowered it, and r²SCAN+rVV10 relaxed it to zero stress. Plain r²SCAN then relaxed its atoms once more. Each site is a random Ta atom of a cell. The film only relaxes about the defect, and isn't melted or annealed with it, so an impurity that was there during growth may be bonded otherwise. Our plane-wave PAW DFT code relaxed each charge at fixed volume and spin, first in r²SCAN (500 eV) from distorted starts and from the neighbouring charges' structures, and then in HSE06 (450 eV) from the best of those, at Γ. Spin–orbit coupling and zero-point motion are left out. Charged cells have Kumagai and Oba's correction, and vertical levels that of Gake et al., both in our own code, with the film's dielectric constants from perturbation theory in r²SCAN, at Γ in one to three of its cells.", "known_error": "In our tests, mostly on vacancies, H and main-group guests in oxides and nitrides, a site's thermodynamic level in HSE06 moved by 0.05 eV in VASP at the same structures (root mean square), by 0.2 in a cell four times as large, and by 0.2 with 60% more starts, which moved a mean of six sites by 0.1. Most hardly moved, and a few by 1 eV or more. Those starts moved HSE06's vertical levels by 0.4 eV, and formation energies in both HSE06 and r²SCAN by 0.2, apart from two sites in Si₃N₄. Where we compared them, HSE06's gaps of such cells lay from about 1.5 eV under measured ones (SiO₂ and AlN) to about 1 over (Nb₂O₅), so whether a level near an edge is in a real film's gap isn't settled.", "check_against_measurements": "In HSE06, eleven vertical levels in amorphous oxides were 0.9 eV from measured absorption, photoemission and detrapping energies (root mean square), which misses our bar of 0.6, though an absorption also has the attraction that these leave out. The error in a change was 1.2 eV, against 2.1 for predicting none. HSE06's thermodynamic levels in two silicate glasses failed against redox potentials in melts: under 80% of pairs were in order, and changes were worse than predicting none. A melt compensates each charge and these cells don't, and the errors follow the defect's charge, by about 1 eV for each unit.", "definitions": "A level is the Fermi level at which two relaxed charges are equal in energy, whatever barrier lies between them. A vertical level keeps the atoms of its first charge, and has no attraction between electron and hole. Each method's edges are its own highest filled and lowest empty levels of the same cell with nothing added. They can be tail states, and they and the film's own traps can lie on the miscoordinated atoms that a fast quench leaves. U is the level at which a charge gains an electron less that at which it loses one. It is given only at sites where every carrier is on or beside the defect, and the spin on the Pt changes in both steps with no bond between anions made or broken, so its mean needn't be the difference of the mean levels. A carrier counts as spread if under about half of it lies in a sphere of 15 atoms' volume. So small a cell can't hold a shallow, hydrogen-like state. A state with no unpaired electron is spin-restricted. Each method has its own state of each charge, which is the lowest that it found, except that one with a spread carrier has to be 0.7 eV lower to count, and one with a carrier trapped elsewhere 0.5 eV. Charges that weren't tried can be lower, as the film itself can trap further carriers. A bond is any contact within 0.45 Å of the covalent radii's sum that no third atom bridges at over 80°. Formation energies have the Fermi level at the method's own valence edge, and exchange atoms with fcc Pt and bcc Ta. They leave out what the glass itself gained, where undoing the defect shows a gain. If the Pt held all the change, its formal valence would be the charge plus 5. An atom's spin or share is that in its Voronoi cell.", "charges_tried": ["0", "−1", "−2", "−3", "−4"], "charges_left_out_as_too_large_for_the_cell": ["−5"], "site": "2 of 6", "place_angstrom": [1.78, 3.88, 2.24], "bonds_of_the_Ta_that_was_there_in_r2scan": "O at 1.89, O at 1.92, O at 1.93, O at 2.02, O at 2.03, O at 2.10, O at 2.77 Å", "the_host_cells_atoms_by_number_of_bonds_in_r2scan": {"O": {"2": 39, "3": 36}, "Ta": {"5": 3, "6": 19, "7": 7, "8": 1}}, "structure_before_relaxing_made_from_the_r2scan_host": {"lattice_angstrom": [[10.972, 0.326, 0.178], [0.326, 10.692, 0.306], [0.178, 0.302, 11.403]], "positions_angstrom": {"O1": [9.12, 1.11, 5.41], "O2": [6.64, 9.66, 9.04], "O3": [6.94, 6.23, 7.43], "O4": [2.41, 11.3, 6.2], "O5": [-0.69, 6.85, 5.86], "O6": [0.71, 10.57, 8.87], "O7": [4.7, 2.61, 10.35], "O8": [5.0, 7.22, 8.99], "O9": [5.05, 10.96, 4.93], "O10": [4.13, 5.21, 5.41], "O11": [1.78, 2.2, 9.85], "O12": [7.24, 2.14, 0.61], "O13": [6.12, 8.64, 3.87], "O14": [2.3, 6.56, 7.61], "O15": [3.1, 6.68, 10.69], "O16": [1.21, -0.17, 0.06], "O17": [9.2, 5.9, 4.28], "O18": [11.85, 8.94, 10.78], "O19": [10.72, 2.73, 11.84], "O20": [6.11, 3.66, 3.48], "O21": [3.36, 7.73, 4.37], "O22": [10.75, 1.38, 3.61], "O23": [0.74, 7.41, 3.54], "O24": [1.09, 4.45, 0.43], "O25": [10.9, 8.22, 8.24], "O26": [6.83, 5.93, 4.72], "O27": [7.34, 10.65, 6.46], "O28": [9.76, 2.86, 9.66], "O29": [2.49, 4.42, 9.53], "O30": [5.36, 8.13, 11.57], "O31": [5.08, 6.54, 2.51], "O32": [4.83, 9.87, 7.11], "O33": [9.37, 0.71, 1.64], "O34": [8.5, 4.32, 6.14], "O35": [7.92, 8.31, 6.05], "O36": [9.06, 9.84, 4.25], "O37": [0.17, 4.16, 8.31], "O38": [1.68, 2.04, 1.8], "O39": [10.62, 2.53, 6.91], "O40": [9.73, 5.13, 11.0], "O41": [7.64, 4.14, 8.94], "O42": [5.32, 7.67, 6.09], "O43": [-1.21, 10.54, 10.7], "O44": [2.3, 7.06, 1.43], "O45": [9.37, 5.84, 7.84], "O46": [1.03, 5.11, 5.94], "O47": [9.27, 8.24, 10.52], "O48": [0.05, 4.51, 2.79], "O49": [8.17, 2.11, 7.61], "O50": [3.13, 0.96, 8.37], "O51": [4.05, 9.06, 2.14], "O52": [7.53, 6.54, 10.31], "O53": [1.52, 9.93, 2.88], "O54": [2.13, 5.14, 3.78], "O55": [3.35, 3.11, 3.4], "O56": [2.87, 3.1, 7.06], "O57": [10.34, 6.9, 1.13], "O58": [4.72, 1.64, 1.7], "O59": [1.23, 2.74, 4.7], "O60": [5.44, 5.37, 10.97], "O61": [3.26, 9.29, 9.56], "O62": [6.61, 10.23, 1.36], "O63": [3.38, 4.55, 1.39], "O64": [5.05, 10.72, 10.9], "O65": [4.38, 2.5, 5.35], "O66": [4.72, 4.62, 8.47], "O67": [7.19, 1.25, 9.94], "O68": [7.52, 7.62, 1.45], "O69": [7.94, 5.13, 1.75], "O70": [11.21, 10.17, 6.13], "O71": [0.66, 6.06, 9.71], "O72": [6.82, 1.14, 3.43], "O73": [8.72, 3.01, 3.49], "O74": [9.09, 10.19, 8.16], "O75": [5.35, 1.66, 7.69], "Ta76": [2.46, 8.34, 2.86], "Ta77": [4.45, 6.31, 12.17], "Ta78": [7.82, 4.61, 3.48], "Ta79": [5.12, 9.08, 9.89], "Ta80": [0.24, 5.82, 4.24], "Ta81": [0.33, 6.09, 7.58], "Ta82": [2.77, 3.79, 5.21], "Ta83": [5.98, 8.61, 1.94], "Ta84": [0.95, 6.64, -0.04], "Ta85": [8.39, 6.34, 6.15], "Ta86": [0.42, 0.71, 1.55], "Ta87": [5.6, 1.16, 0.05], "Ta88": [11.29, 4.23, 10.46], "Ta89": [8.83, 1.56, -0.27], "Ta90": [9.37, 9.85, 6.15], "Ta91": [8.78, 6.74, 11.74], "Ta92": [8.68, 1.03, 3.46], "Ta93": [0.26, 1.14, 5.36], "Ta94": [10.26, 9.46, 9.58], "Ta95": [5.11, 2.06, 3.51], "Ta96": [3.45, 2.87, 8.94], "Ta97": [7.32, 11.47, 8.37], "Ta98": [3.45, 6.04, 8.92], "Ta99": [6.5, 5.53, 9.11], "Ta100": [6.09, 9.38, 5.7], "Ta101": [3.84, 0.93, 6.44], "Ta102": [4.97, 6.63, 4.59], "Ta103": [2.15, 10.82, 9.91], "Ta104": [9.28, 3.69, 7.79], "Pt105": [1.78, 3.88, 2.24]}}, "gap_in_hse06_ev": 4.84, "gap_in_r2scan_ev": 3.73, "levels": [{"charges": "0/−1", "above_valence_edge_in_hse06_ev": 1.61, "below_conduction_edge_in_hse06_ev": 3.24, "above_valence_edge_in_r2scan_ev": 1.06}, {"charges": "−1/−2", "above_valence_edge_in_hse06_ev": 3.04, "below_conduction_edge_in_hse06_ev": 1.8, "above_valence_edge_in_r2scan_ev": 2.39}, {"charges": "−2/−3", "above_valence_edge_in_hse06_ev": 2.54, "below_conduction_edge_in_hse06_ev": 2.3, "above_valence_edge_in_r2scan_ev": 1.84}, {"charges": "−3/−4", "above_valence_edge_in_hse06_ev": 4.53, "below_conduction_edge_in_hse06_ev": 0.31, "above_valence_edge_in_r2scan_ev": 3.55}, {"charges": "−1/−3", "above_valence_edge_in_hse06_ev": 2.79, "below_conduction_edge_in_hse06_ev": 2.05, "above_valence_edge_in_r2scan_ev": 2.12}], "vertical_levels": [{"from_charge": "0", "to_charge": "−1", "above_valence_edge_in_hse06_ev": 2.56, "below_conduction_edge_in_hse06_ev": 2.28}, {"from_charge": "−1", "to_charge": "0", "above_valence_edge_in_hse06_ev": 0.72, "below_conduction_edge_in_hse06_ev": 4.13}, {"from_charge": "−1", "to_charge": "−2", "above_valence_edge_in_hse06_ev": 4.85, "below_conduction_edge_in_hse06_ev": 0.0, "notes_on_hse06": ["Here it lies within the conduction band."]}, {"from_charge": "−2", "to_charge": "−1", "above_valence_edge_in_hse06_ev": 0.96, "below_conduction_edge_in_hse06_ev": 3.88}, {"from_charge": "−2", "to_charge": "−3", "above_valence_edge_in_hse06_ev": 3.92, "below_conduction_edge_in_hse06_ev": 0.92}, {"from_charge": "−3", "to_charge": "−2", "above_valence_edge_in_hse06_ev": 1.39, "below_conduction_edge_in_hse06_ev": 3.45}, {"from_charge": "−4", "to_charge": "−3", "above_valence_edge_in_hse06_ev": 2.7, "below_conduction_edge_in_hse06_ev": 2.14}], "u_by_charge_in_hse06_ev": {"−1": 1.44, "−2": -0.5, "−3": 1.99}, "states_in_hse06": [{"charge": "0", "unpaired_electrons": 1, "carriers": "on or beside the defect", "lowest_of_the_charges_tried_at_fermi_levels": "below 1.61 eV", "formation_energy_in_r2scan_ev": 10.92, "bonds_of_the_added_Pt": "O at 1.90, O at 1.93, O at 1.94, O at 1.95, O at 2.00, O at 2.05 Å", "atoms_with_most_spin": [{"atom": "O48", "spin": 0.48, "from_the_added_atom_angstrom": 1.9, "bonds": "Pt at 1.90, Ta at 2.11 Å"}, {"atom": "Pt105", "spin": 0.33}], "unpaired_electrons_tried_in_either_method": [1, 3, 5], "starts": {"HSE06": 3, "r²SCAN": 12}, "largest_force_ev_per_angstrom": 0.023, "relaxed_positions_of_atoms_that_moved_over_0.15_angstrom": {"O38": [1.8, 2.09, 1.45], "O48": [0.15, 4.16, 2.92], "O54": [2.13, 5.24, 3.67], "O55": [3.15, 3.06, 3.45], "O59": [1.17, 2.78, 4.97], "O63": [3.53, 4.35, 1.33]}}, {"charge": "−1", "unpaired_electrons": 0, "carriers": "on or beside the defect", "lowest_of_the_charges_tried_at_fermi_levels": "above 1.61 eV and below 2.79 eV", "formation_energy_in_r2scan_ev": 11.98, "correction_included_in_hse06_ev": 0.07, "bonds_of_the_added_Pt": "O at 1.95, O at 1.96, O at 1.97, O at 2.00, O at 2.01, O at 2.07 Å", "unpaired_electrons_tried_in_either_method": [0, 2, 4], "starts": {"HSE06": 1, "r²SCAN": 16}, "largest_force_ev_per_angstrom": 0.015, "relaxed_positions_of_atoms_that_moved_over_0.15_angstrom": {"O24": [1.01, 4.58, 0.5], "O38": [1.77, 2.11, 1.49], "O48": [0.15, 4.19, 3.1], "O54": [2.2, 5.3, 3.67], "O59": [1.29, 2.66, 4.97], "O63": [3.61, 4.31, 1.29], "Ta86": [0.52, 0.83, 1.54], "Pt105": [1.94, 3.93, 2.23]}}, {"charge": "−2", "unpaired_electrons": 1, "carriers": "on or beside the defect", "formation_energy_in_r2scan_ev": 14.37, "correction_included_in_hse06_ev": 0.24, "bonds_of_the_added_Pt": "O at 1.94, O at 1.97, O at 1.98, O at 1.98, O at 2.17 Å", "atoms_with_most_spin": [{"atom": "Pt105", "spin": 0.64}, {"atom": "O38", "spin": 0.16, "from_the_added_atom_angstrom": 2.2, "bonds": "Ta at 1.76, Pt at 2.17 Å"}], "other_minima": [{"uncorrected_energy_over_this_in_hse06_ev": 0.39, "unpaired_electrons": 1}], "unpaired_electrons_tried_in_either_method": [1, 3], "starts": {"HSE06": 2, "r²SCAN": 16}, "largest_force_ev_per_angstrom": 0.024, "relaxed_positions_of_atoms_that_moved_over_0.15_angstrom": {"O5": [-0.88, 7.43, 5.66], "O6": [0.7, 10.64, 9.0], "O17": [9.07, 6.04, 4.44], "O23": [0.78, 7.53, 3.44], "O24": [1.02, 4.52, 0.25], "O25": [11.17, 8.44, 8.27], "O29": [2.39, 4.4, 9.34], "O33": [9.44, 0.84, 1.71], "O34": [8.69, 4.49, 6.42], "O35": [7.73, 8.33, 6.04], "O37": [-0.14, 4.29, 8.33], "O38": [1.66, 2.35, 1.79], "O39": [10.68, 2.35, 7.08], "O44": [2.36, 7.2, 1.36], "O45": [9.32, 6.6, 7.89], "O46": [0.57, 5.39, 6.05], "O48": [-0.25, 4.71, 2.96], "O53": [1.72, 10.15, 2.93], "O54": [1.94, 5.08, 3.99], "O55": [3.45, 2.92, 3.45], "O56": [3.03, 2.97, 6.99], "O59": [1.23, 2.77, 4.97], "O65": [4.66, 2.48, 5.4], "O73": [8.7, 3.07, 3.68], "Ta80": [0.1, 6.04, 4.3], "Ta81": [0.25, 6.27, 7.74], "Ta82": [2.89, 3.64, 5.05], "Ta85": [8.33, 6.49, 6.27], "Ta86": [0.57, 0.98, 1.61], "Ta90": [9.48, 9.68, 6.1], "Ta97": [7.28, 11.3, 8.37], "Ta104": [9.26, 3.43, 7.84], "Pt105": [1.5, 4.47, 2.17]}}, {"charge": "−3", "unpaired_electrons": 0, "carriers": "on or beside the defect", "lowest_of_the_charges_tried_at_fermi_levels": "above 2.79 eV and below 4.53 eV", "formation_energy_in_r2scan_ev": 16.21, "correction_included_in_hse06_ev": 0.57, "bonds_of_the_added_Pt": "O at 1.95, O at 1.97, O at 1.97, O at 1.99 Å", "unpaired_electrons_tried_in_either_method": [0, 2], "starts": {"HSE06": 1, "r²SCAN": 17}, "largest_force_ev_per_angstrom": 0.014, "relaxed_positions_of_atoms_that_moved_over_0.15_angstrom": {"O4": [2.52, 11.31, 6.08], "O5": [-0.91, 7.5, 5.57], "O17": [9.06, 6.05, 4.47], "O22": [10.81, 1.57, 3.59], "O23": [0.78, 7.59, 3.39], "O24": [0.99, 4.5, 0.29], "O25": [11.2, 8.41, 8.24], "O29": [2.4, 4.36, 9.36], "O34": [8.7, 4.49, 6.45], "O35": [7.71, 8.34, 6.09], "O37": [-0.15, 4.26, 8.34], "O38": [1.99, 2.05, 1.56], "O39": [10.69, 2.35, 7.05], "O44": [2.43, 7.36, 1.28], "O45": [9.34, 6.63, 7.88], "O46": [0.48, 5.44, 6.06], "O48": [-0.31, 4.74, 2.98], "O49": [8.17, 1.94, 7.6], "O53": [1.73, 10.16, 2.99], "O54": [1.94, 5.16, 4.06], "O55": [3.43, 2.95, 3.44], "O56": [3.02, 2.98, 6.97], "O59": [1.21, 2.81, 4.95], "O63": [3.32, 4.67, 1.51], "O65": [4.66, 2.5, 5.38], "O73": [8.68, 3.08, 3.68], "O74": [9.15, 10.04, 8.1], "Ta76": [2.46, 8.49, 2.84], "Ta80": [0.11, 6.07, 4.25], "Ta81": [0.28, 6.24, 7.78], "Ta82": [2.87, 3.67, 5.03], "Ta84": [1.0, 6.57, 0.12], "Ta85": [8.34, 6.51, 6.28], "Ta86": [0.68, 0.96, 1.57], "Ta90": [9.49, 9.69, 6.09], "Ta97": [7.3, 11.28, 8.36], "Ta104": [9.28, 3.41, 7.84], "Pt105": [1.48, 4.66, 2.19]}}, {"charge": "−4", "unpaired_electrons": 1, "carriers": "on or beside the defect", "lowest_of_the_charges_tried_at_fermi_levels": "above 4.53 eV", "formation_energy_in_r2scan_ev": 19.77, "correction_included_in_hse06_ev": 0.96, "bonds_of_the_added_Pt": "O at 2.02, O at 2.03, O at 2.38 Å", "atoms_with_most_spin": [{"atom": "Pt105", "spin": 0.72}], "other_minima": [{"uncorrected_energy_over_this_in_hse06_ev": 0.18, "unpaired_electrons": 1}], "unpaired_electrons_tried_in_either_method": [1, 3], "starts": {"HSE06": 2, "r²SCAN": 14}, "largest_force_ev_per_angstrom": 0.011, "relaxed_positions_of_atoms_that_moved_over_0.15_angstrom": {"O4": [2.46, 11.35, 6.01], "O5": [-0.73, 7.05, 5.97], "O9": [4.9, 10.76, 4.83], "O10": [4.06, 5.23, 5.21], "O17": [9.02, 6.49, 4.33], "O18": [11.79, 8.78, 10.86], "O19": [10.8, 2.64, 11.62], "O20": [6.37, 3.76, 3.41], "O22": [10.84, 1.17, 3.69], "O23": [0.68, 7.57, 3.49], "O24": [1.06, 4.43, 0.28], "O28": [9.64, 2.83, 9.57], "O29": [2.5, 4.39, 9.29], "O32": [4.88, 10.02, 7.14], "O33": [9.39, 0.86, 1.65], "O34": [8.69, 4.45, 5.97], "O38": [1.99, 1.96, 1.64], "O46": [0.88, 5.24, 6.0], "O48": [-0.64, 4.57, 3.26], "O49": [8.07, 2.17, 7.51], "O50": [3.06, 1.0, 8.17], "O53": [1.67, 9.96, 2.76], "O54": [1.81, 5.23, 3.77], "O55": [3.52, 2.83, 3.93], "O56": [3.14, 3.04, 6.75], "O58": [4.87, 1.69, 1.71], "O59": [1.0, 2.79, 4.78], "O63": [3.65, 4.39, 1.61], "O65": [5.35, 2.15, 5.46], "O69": [8.09, 5.16, 1.9], "O70": [11.22, 10.13, 6.29], "O73": [8.75, 2.89, 3.62], "O75": [5.29, 1.71, 7.88], "Ta77": [4.37, 6.12, 12.26], "Ta78": [8.24, 4.69, 3.67], "Ta80": [0.08, 6.06, 4.32], "Ta82": [2.49, 3.94, 4.98], "Ta84": [0.98, 6.47, 0.02], "Ta85": [8.31, 6.48, 6.23], "Ta86": [0.59, 0.85, 1.55], "Ta95": [5.38, 2.24, 3.56], "Ta96": [3.56, 2.84, 8.79], "Ta101": [3.93, 1.06, 6.24], "Pt105": [0.73, 3.36, 2.38]}}]}